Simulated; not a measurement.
{"material": "AgZn", "space_group": "Pm-3m (221)", "method": "Plane-wave PAW DFT in our DFT code, on a perfect, fully ordered crystal, which may really be disordered, or stable only at another pressure or temperature. The main method, r²SCAN, relaxed it at 0 K within its space group, and searched its primitive cell for a lower electronic or magnetic state. Its Fermi surface is in r²SCAN, PBEsol, LAK (the meta-GGA of Lebeda, Aschebrock and Kümmel), HSE06 and r²SCAN with spin–orbit coupling, all from that structure and any moments, with no further search. Spin–orbit coupling is left out unless it's named. The interpolated bands were cut into sheets at a row of energies, for a thermal mean at 295 K, and Chambers's formula was summed over the electrons' semiclassical orbits on them, without magnetic breakdown. Except in any section on phonons, the scattering isn't calculated. Every state is assumed to have either the same mean free path λ or the same relaxation time, whose size then cancels from the weak-field Hall coefficient.", "definitions": "The Hall tensor R is that of E = (R B) × J, and is negative for electrons. Its mean is a third of its trace. The Hall density is 1/|eR|, from that mean, and counts the carriers only for a single round pocket. ρλ is the resistivity times an equal path, and its mean is that of the mean conductivity. The Hall mobility is the size of the mean R over the mean resistivity, so in an anisotropic metal it mixes directions. It's left out where the anisotropy is extreme, or puts it above the mobility for every choice of axes. The ballistic conductance is per area of the named plane. x lies along a, y in the plane of a and b, and z at right angles to both.", "tests": "Our tests, as shares of a Hall tensor's largest component (or of 0.5e-10 m³/C, if that is more), for assumed scattering: in the main method, finer meshes and sheets moved about 4,000 metals' tensors at 0 K by a median 0.3%, about one in 100 by over 10%, and the worst by 56%. Our own sum over the triangles stands in for the orbits where the usual sheets failed, where ρλ differs over tenfold between directions, or where the tensors at 0 and 295 K lie very far apart. In PBEsol, VASP with BoltzTraP2 repeated 131 cells of up to 8 atoms within a median 2.5% for equal paths and 5% for equal times, though a tenth were over about 20% off, and the worst 73%. The finer settings moved the mean transverse magnetoresistance at 100 T nm by a median 0.3% of itself and up to 20%, where it's over 0.001%. HSE06's k-mesh is twice as coarse as the others', and neither it nor the phonons' meshes were tested.", "lab_check": "Our Hall coefficients missed their lab check, which was fixed beforehand for equal paths. In 15 nonmagnetic compounds at room temperature, two of them silicides and none an aluminide, the main method's differed from the measured ones by a median 59%, with one sign wrong, and 5 of 14 elements' signs were wrong too. For equal times the compounds' differed by 57%, with no sign wrong. With the phonons' own scattering they differed by 39%, with no sign wrong, in the 14 that gave a value. Most of the measurements are of films or were read off figures, and three doubtful ones were left out. Other studies of three of our worst misses, which we looked for only afterwards, differ from those used by up to tenfold and lie nearer to ours, so these figures may overstate our errors up to twofold.", "series": ["Crystals in Pm-3m with 1 Zn and 1 X in the primitive cell: Hall coefficients", "Crystals in Pm-3m with 1 Ag and 1 X in the primitive cell: Hall coefficients"], "doubts": ["Some of these results are doubtful; see the notes after them."], "with_the_phonons'_scattering": {"method": "The linearised Boltzmann equation was solved at 295 K, at each functional's own 0 K lattice and without spin–orbit coupling, with harmonic phonons and their couplings from density-functional perturbation theory. It leaves out thermal expansion, anharmonicity, defects and all other scattering. The mean free path is ρλ over the resistivity, averaged over three axes.", "doubts": ["Some of these results are doubtful; see the notes after them."], "by_method": {"r²SCAN": {"Hall_coefficient_1e-10_m3_C": 0.057, "resistivity_uohm_cm": 5.37, "mean_free_path_nm": 15.2, "Hall_mobility_cm2_V_s": 1.1, "cell_lengths_A": [3.141, 3.141, 3.141]}, "PBEsol": {"Hall_coefficient_1e-10_m3_C": 0.098, "resistivity_uohm_cm": 5.23, "mean_free_path_nm": 15.3, "Hall_mobility_cm2_V_s": 1.9, "cell_lengths_A": [3.117, 3.117, 3.117]}, "RPBE": {"Hall_coefficient_1e-10_m3_C": -0.081, "resistivity_uohm_cm": 7.18, "mean_free_path_nm": 11.8, "Hall_mobility_cm2_V_s": 1.1, "cell_lengths_A": [3.228, 3.228, 3.228]}}, "the_resistivity's_lab_check": "This method missed its lab check. At room temperature the main method differed from the measured phonon-limited resistivities of 10 compounds by a factor of 1.6 on average (7 too low). Studies of one compound can differ by 70%. It differed from 16 less certain values, most of which include defects' resistance, by a factor of 1.9 on average (15 too low).", "notes_on_the_results": {"doubts": ["In PBEsol the program puts the Hall tensor's numerical error at over 5%.", "With the phonons' scattering, the methods disagree on the mean Hall coefficient's sign."]}}, "Hall_coefficient_at_295_K_for_assumed_scattering_1e-10_m3_C": {"r²SCAN": {"equal_mean_free_paths": 0.49, "equal_relaxation_times": 0.044}, "PBEsol": {"equal_mean_free_paths": 0.475, "equal_relaxation_times": 0.034}, "LAK": {"equal_mean_free_paths": 0.514, "equal_relaxation_times": 0.074}, "HSE06": {"equal_mean_free_paths": 0.507, "equal_relaxation_times": 0.05}, "r²SCAN with spin–orbit coupling": {"equal_mean_free_paths": 0.483, "equal_relaxation_times": 0.034}}, "its_mean_for_equal_paths": {"sign": "All 5 methods with a value have it positive, though they share that assumption.", "range_across_methods_1e-10_m3_C": 0.039, "as_percent_of_their_mean_size": 7.9}, "by_band_in_r²SCAN_for_equal_paths": {"about": "The bands near the Fermi level, upwards in energy, but for those with next to no part. Two that a screw axis sticks together on a face of the zone count as one.", "bands": [{"percent_of_the_conductivity": 14.3, "part_of_the_mean_Hall_coefficient_1e-10_m3_C": 0.406}, {"percent_of_the_conductivity": 85.7, "part_of_the_mean_Hall_coefficient_1e-10_m3_C": 0.084}]}, "magnetoresistance": {"about": "The rise of the resistivity in a field, in % and to no finer than 0.001, for equal paths. It depends only on the field times the path. A mean is over fields and currents along x, y and z. These values have no lab check.", "transverse_mean": {"r²SCAN": {"100 T nm": 0.61, "1000 T nm": 16.0}, "PBEsol": {"100 T nm": 0.62, "1000 T nm": 16.0}, "LAK": {"100 T nm": 0.55, "1000 T nm": 15.0}, "HSE06": {"100 T nm": 0.64, "1000 T nm": 16.0}, "r²SCAN with spin–orbit coupling": {"100 T nm": 0.55, "1000 T nm": 15.0}}, "longitudinal_mean": {"r²SCAN": {"100 T nm": 0.16, "1000 T nm": 6.2}, "PBEsol": {"100 T nm": 0.16, "1000 T nm": 6.2}, "LAK": {"100 T nm": 0.15, "1000 T nm": 6.2}, "HSE06": {"100 T nm": 0.15, "1000 T nm": 6.2}, "r²SCAN with spin–orbit coupling": {"100 T nm": 0.16, "1000 T nm": 6.4}}}, "Fermi_surface": {"r²SCAN": {"rho_lambda_1e-16_ohm_m2": 8.15, "mean_speed_1e5_m_s": 15.5, "ballistic_conductance_1e15_S_m2": {"(001)": 0.919, "(110)": 0.898, "(111)": 0.952}}, "PBEsol": {"rho_lambda_1e-16_ohm_m2": 8.12, "mean_speed_1e5_m_s": 14.8, "ballistic_conductance_1e15_S_m2": {"(001)": 0.925, "(110)": 0.902, "(111)": 0.955}}, "LAK": {"rho_lambda_1e-16_ohm_m2": 8.22, "mean_speed_1e5_m_s": 15.5, "ballistic_conductance_1e15_S_m2": {"(001)": 0.908, "(110)": 0.891, "(111)": 0.945}}, "HSE06": {"rho_lambda_1e-16_ohm_m2": 8.18, "mean_speed_1e5_m_s": 17.1, "ballistic_conductance_1e15_S_m2": {"(001)": 0.913, "(110)": 0.895, "(111)": 0.95}}, "r²SCAN with spin–orbit coupling": {"rho_lambda_1e-16_ohm_m2": 8.17, "mean_speed_1e5_m_s": 15.5, "ballistic_conductance_1e15_S_m2": {"(001)": 0.916, "(110)": 0.896, "(111)": 0.95}}}, "at_0_K": {"Hall_coefficient_1e-10_m3_C": {"r²SCAN": {"equal_mean_free_paths": 0.49, "equal_relaxation_times": 0.044}}, "largest_change_of_a_component_with_finer_meshes_and_sheets_in_r²SCAN": {"equal_mean_free_paths": {"1e-10_m3_C": 0.0, "percent_of_the_largest_component": 0.1}, "equal_relaxation_times": {"1e-10_m3_C": 0.001, "percent_of_the_largest_component": 1.3}}}, "copper_calculated_likewise": {"Hall_coefficient_at_295_K_1e-10_m3_C": {"with_the_phonons'_scattering": {"r²SCAN": -0.399, "PBEsol": -0.389, "RPBE": -0.477}, "equal_mean_free_paths": {"r²SCAN": -0.357, "PBEsol": -0.358, "LAK": -0.35, "HSE06": -0.375}, "equal_relaxation_times": {"r²SCAN": -0.452, "PBEsol": -0.453, "LAK": -0.444, "HSE06": -0.472}}, "transverse_magnetoresistance_at_100_T_nm_percent": {"r²SCAN": 0.027, "PBEsol": 0.027, "LAK": 0.027, "HSE06": 0.028}}, "structure_in_r²SCAN": {"conventional_cell": {"lengths_A": [3.1412, 3.1412, 3.1412], "angles_deg": [90.0, 90.0, 90.0]}, "primitive_vectors_A": [[3.1412, 0.0, 0.0], [0.0, 3.1412, 0.0], [0.0, 0.0, 3.1412]], "fractional_sites": [["Ag", 0.0, 0.0, 0.0], ["Zn", 0.5, 0.5, 0.5]]}, "notes_on_the_results": {"doubts": ["The mean Hall coefficient's sign depends on the scattering: r²SCAN's for equal paths is the opposite of that for the phonons' own scattering in RPBE, and so may be wrong."]}, "run_times": ["r²SCAN relaxation of the crystal, with a search for lower electronic states, in our DFT code (2 atoms): 44 s on 32 vCPUs (Intel Xeon).", "r²SCAN Fermi sheets at 295 K, with their orbits in a magnetic field, in our DFT code (2 atoms): 33 s on 16 vCPUs (AMD EPYC).", "r²SCAN Fermi sheets at 0 K, with their orbits in a magnetic field, in our DFT code, 2 runs (2 atoms): 11 to 16 s each on 16 vCPUs (AMD EPYC, Intel Xeon).", "PBEsol Fermi sheets at 295 K, with their orbits in a magnetic field, in our DFT code (2 atoms): 28 s on 16 vCPUs (AMD EPYC).", "LAK Fermi sheets at 295 K, with their orbits in a magnetic field, in our DFT code (2 atoms): 38 s on 16 vCPUs (Intel Xeon).", "HSE06 Fermi sheets at 295 K, with their orbits in a magnetic field, in our DFT code (2 atoms): 40 s on 16 vCPUs (Intel Xeon).", "r²SCAN with spin–orbit coupling Fermi sheets at 295 K, with their orbits in a magnetic field, in our DFT code (2 atoms): 116 s on 16 vCPUs (AMD EPYC 9755).", "r²SCAN phonons and their Hall coefficient, in our DFT code (2 atoms): 755 s on 32 vCPUs (Intel Xeon).", "PBEsol relaxation of the crystal, with a search for lower electronic states, in our DFT code (2 atoms): 21 s on 32 vCPUs (AMD EPYC 9755).", "PBEsol phonons and their Hall coefficient, in our DFT code (2 atoms): 167 s on 32 vCPUs (AMD EPYC).", "RPBE relaxation of the crystal, with a search for lower electronic states, in our DFT code (2 atoms): 44 s on 32 vCPUs (Intel Xeon).", "RPBE phonons and their Hall coefficient, in our DFT code (2 atoms): 437 s on 32 vCPUs (Intel Xeon)."]}